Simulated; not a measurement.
{"material": "amorphous SiO₂/largely crystalline HfO₂ with an oxide layer of 75% Be and 25% Ga", "family": "dipole layers between amorphous silica and largely crystalline hafnia", "design": {"dopant": "Ga", "codopant": "Be", "share": 75}, "added_cations_1e14_per_cm2": {"Be": 5.44, "Ga": 1.81}, "method": "Learned potentials made this structure. NEP89 quenched the two films, and PET-MAD relaxed them, and then, with every mass set to 25 u, melted the middle of the stack at 5000 K, held it at 3200 K for 4.5 ps, cooled it to 1400 K in 9 ps and then to 100 K, and relaxed it. r²SCAN in our DFT code at 500 eV (PAW, Γ point, dipole correction) then relaxed it for up to 12 steps, towards 0.12 eV/Å. Atoms tagged 0 stayed where the potentials put them, and those tagged 2 moved as one body. The undoped stacks' and crystalline oxides' values were calculated beforehand in our DFT code, with the same PAW files. A threshold shift is the vacuum step of a blank, which is the same stack with a layer of HfO₂, less this stack's.", "check_against_measurements": {"summary": "This method missed its check against measured shifts twice. At first, against the stack with no layer, only three of La, Al, Y, Mg and Sc had the right sign, where four were asked. The blank was brought in after that, and Ti, Ta, Sr and three lanthanides were tried, the last with Y standing in for them in the melt. Differences between layers were then 0.32 V off (root mean square), where 0.25 was allowed and predicting no change gives 0.44. Against the blank, ten of the 11 shifts were too negative, and two of the three measured as positive weren't reproduced. The most negative shift was about twice the largest reported for it, and for the four new elements with negative measured shifts, differences were no better than predicting none. So the check supports a large change's direction, and not its size. Most measured doses are unknown, and two values are inferred from abstracts. The other elements, and the gap, thickness and energy, are unchecked.", "properties": {"threshold shift": {"bar": "missed, with differences between layers 0.32 V off, where 0.25 was allowed and predicting no change gives 0.44, and two of three measured positive shifts not reproduced", "least_change_taken_as_resolved": "0.75 V"}}}, "limits": "There is no silicon channel, gate metal or fixed charge, and the layer was put at the interface by hand. The potentials have no explicit long-range electrostatics. PET-MAD's energies favour large dipoles more than r²SCAN's do, so it probably exaggerates differences between layers. The slab's free faces can set its gap. The melt's height is fixed by an assumed volume for each oxide, which the added thickness mostly repeats.", "zero_of_the_shifts": "The blank only adds HfO₂ to HfO₂, which should shift nothing, yet its vacuum step lies 0.26 ± 0.05 V from that of the stack with no layer, for an unknown cause. So the zero of these shifts is unsure by about that much, and those from the blank were mostly more negative than the measured ones.", "cells": 127, "threshold_shift_V": {"mean": 0.144, "standard_error": 0.078}, "added_thickness_angstrom": {"mean": 1.366, "standard_error": 0.022}, "slab_gap_r2SCAN_plus_HSE06_opening_eV": {"mean": 4.959, "standard_error": 0.051}, "energy_per_cation_from_crystalline_oxide_eV": {"mean": 0.456, "standard_error": 0.03}, "single_cells_shifts_V": [0.93, -1.23, 0.69, 0.09, -0.86, 1.11, -0.44, 0.98, 1.16, -1.37, -0.42, -0.01, 0.03, 0.78, 0.85, -1.8, 0.3, -1.35, -0.79, 0.28, -1.04, 0.41, 0.47, -0.86, 0.1, -0.67, 0.75, 0.93, 0.06, 0.98, 0.07, -0.33, 0.13, 0.29, 0.15, 1.14, -0.42, -0.18, 1.17, 0.37, 1.8, 0.87, 1.18, 0.55, 0.76, 1.7, 2.15, 1.67, 0.62, 0.21, 0.37, 0.28, 1.18, -2.28, -0.49, -0.82, -0.43, -0.85, 0.17, -0.3, -0.4, -1.01, 1.28, -0.38, -0.47, 0.41, 1.11, 0.12, -0.19, 0.8, 2.22, 1.44, -0.27, -0.44, -1.18, -0.2, -0.29, -0.53, -0.8, 0.28, 0.68, -0.64, -1.41, 0.05, -0.31, 2.01, 0.72, 0.53, -0.6, 0.31, 1.0, -1.66, 1.74, -1.59, 1.99, -0.38, 0.13, -0.06, 0.46, 0.01, 0.1, 0.53, 0.15, 0.66, -0.16, 0.19, -0.34, 1.65, 0.22, 0.7, -1.56, 0.11, -0.15, 0.33, -0.57, 0.25, 0.63, -0.37, 0.55, -0.12, -0.07, -0.07, -0.91, 1.36, 0.54, 0.67, -1.3], "report": "Means over 127 cells, each ± its standard error. Learned potentials melted, quenched and relaxed them, and r²SCAN relaxed their middles further.\nLeft out: 1 because an atom of the melt reached an outer face.\nThreshold shift from the blank: +0.14 ± 0.08 V. Single cells scatter by 0.88 V, with quartiles of −0.41, +0.13 and +0.69 V.\nThat is a dipole of +0.05 ± 0.03 D for each added cation, counted positive where the hafnia's side is positive.\nFrom the stack with no layer, the shift would be +0.41 ± 0.09 V. The check against measurements didn't settle which zero is better.\nFormal ionic charges on the same atoms, with no electronic screening, would give +0.30 ± 0.27 V from the blank.\nIn 4 of the cells, HSE06 at fixed atoms moves the shift by +0.01 ± 0.01 V. That isn't included.\nNo measured shift was compared for Be.\nNo measured shift was compared for Ga.\nBe: effective coordination number 3.2, with Be–O bonds of 1.58 Å. Of its oxygens, 45% also bind Si and 61% Hf. Its depths have a standard deviation of 2.0 Å.\nGa: effective coordination number 4.0, with Ga–O bonds of 1.86 Å. Of its oxygens, 37% also bind Si and 64% Hf. Its depths have a standard deviation of 2.0 Å.\nAgainst the stack with no layer, Si–O–Si bridges change by −2.7 ± 0.2 a cell, and oxygens on just one Si by +5.5 ± 0.4. Against the blank, whose HfO₂ itself opens about two bridges, they change by −0.6 ± 0.2 and +1.4 ± 0.4.\nThickness added to the stack with no layer: +1.37 ± 0.02 Å. The melt was held 1.29 Å taller, by an assumed 17.8 Å³ for each added cation with its oxygen, so this thickness mostly repeats an input.\nGap of the whole slab: 4.96 ± 0.05 eV, against 5.10 in the blank. It is r²SCAN's mean of 3.87 eV, plus the 1.09 eV that HSE06 adds in 4 of the cells.\nIn r²SCAN the highest filled state lies 94% on O, with 26% in the two unmelted outer layers. In r²SCAN the lowest empty state lies 51% on Hf, 43% on O, with 65% in the two unmelted outer layers. A state's shares are as our DFT code divides it among the atoms, and another division would give other shares.\nEnergy to take in a cation from BeO (space group 186, relaxed in r²SCAN in VASP) and Ga₂O₃ (space group 12, relaxed in r²SCAN in VASP): +0.46 ± 0.03 eV. It includes what the fast quench leaves in the glass.\nr²SCAN's root mean square force on the melted atoms was 0.18 eV/Å before it relaxed them. The largest force left in a cell has a median of 0.10 eV/Å, and is at most 0.69.", "run_times": ["melt and quench of 2 cells with the learned potential PET-MAD, 64 runs (161 atoms): 1,880 to 5,848 s each on 4 vCPUs (AMD EPYC, Intel Xeon).", "r²SCAN relaxation in our DFT code, 127 runs (161 atoms): 128 to 845 s each on 16 vCPUs (AMD EPYC, Intel Xeon).", "HSE06 single point in our DFT code, 4 runs (161 atoms): 317 to 617 s each on 16 vCPUs (AMD EPYC)."]}